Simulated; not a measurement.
{"film": "amorphous In–Ga–Zn oxide (In:Ga:Zn = 1:3:6)", "defect": "an oxygen vacancy", "method": "Plane-wave PAW DFT in VASP 6.6.1, with the potentials In_d, Ga_d_GW, Zn, O and H, at 450 eV, in a periodic amorphous cell of about 72 metal atoms, made self-consistent at the one k-point (¼, ¼, ¼). Each run begins with a rough one in PBEsol, which in a charged cell gives a BRMIX warning, as it starts from neutral atoms. Every run is a single point at a structure that r²SCAN relaxed in our DFT code, in a cell that a learned potential had quenched. A defect's structure is a minimum from a search about one site. It needn't be the lowest there, nor its charge the stable one. The cell has one defect for about 100 O, and a uniform background cancels any charge. Its O are matched to the perfect film's by the least movement, which also names any vacant site, and a distance from the defect is from the nearest of that site and its H. r²SCAN and LAK are meta-GGAs, and HSE06 is a screened hybrid. A shift is a core electron's binding energy, as XPS sees it, less its element's mean in the perfect cell. An initial-state shift has no hole, and is that of the depth of r²SCAN's 1s level, for the metals too. A shift with the hole comes from the cost in total energy of taking an electron from one atom's O 1s, In 3d, Ga 2p or Zn 2p shell and out of the cell, while the valence electrons relax, without spin, and the atoms and the other core electrons are held. That cost less the 1s level's depth is set against its mean over eight O, or two atoms of that metal, drawn at random from the perfect cell, and the difference is added to the initial-state shift. A defect's cell is aligned with the perfect one on the levels of the half of the atoms that lie furthest from the defect. The atoms described are any hydroxyl's O, the nearest metal to any H on metal and, where electrons are trapped, the nearby metal or pair of metals whose spheres gain most s electrons in r²SCAN. Beside an H, those must also match the metals that hold the electrons in our DFT code. If that leaves no O or no metal, the most changed one is added, which is that within 4 Å whose 1s level the defect moves most, up or down. In, Ga and Zn count as bonded to O within 2.65, 2.35 and 2.5 Å, and to H within 2.45, 2.2 and 2.25, and H to O within 1.3.", "film's_making": "The film is modelled by 8 cubic, periodic and stoichiometric cells of 154 atoms, with no surface and no hydrogen of their own. A learned potential cooled each from a melt, at 10 K/ps from 1,900 to 700 K, at no pressure. r²SCAN relaxed the cells to zero pressure, though a cube keeps a shear stress of about 1 GPa, and aged them: it put a vacancy (neutral, and +2) or a proton at each O, or a hydride beside each metal atom, relaxed, undid that and relaxed again, and kept any form that was over 0.04 eV lower with no O–O or metal–metal bond. A wider search can still find lower ones. A sputtered or ALD film isn't made so, and its structure may differ.", "known_errors": "An initial-state shift can have the wrong sign beside a defect: in our first 450 or so defects, r²SCAN's hole added 0.4 to 1.0 eV at a hydroxyl, and took 0.3 to 1.0 eV from a metal with trapped electrons, 0.2 ± 0.1 from a hydride's metal and 0.1 ± 0.2 from an O beside a vacancy. Beside a charged defect that was alone, with no free carriers, the shifts would be roughly 0.2 eV higher for each positive charge and lower for each negative one, which can be 100% of them, and that isn't added. The few drawn atoms leave the zero of the shifts with a hole unsure by about 0.04 eV, or 8% of a shift of 0.5 eV. In five defects' cells, a cutoff of 600 eV or four k-points moved r²SCAN's shifts by at most 0.01 eV, or 2% of their mean size. Between gases, such shifts were within about 5% of those of PySCF with all electrons, though each metal had only two or three gases. No larger cell was tried, and no second code has repeated a film.", "lab_check": "Against hydroxyls' measured O 1s shifts in eight crystalline hydroxides and oxyhydroxides, r²SCAN's were 14% (0.16 eV) off on average, mostly too small, which passes our bar of 25%. LAK's and HSE06's were 12% off. In amorphous InGaZnO₄, ZnGa₂O₄ and ZnAl₂O₄, seven separations of O 1s from a metal's line, less the same in that metal's own oxide, were 92% (0.23 eV) off in r²SCAN, which misses that bar, though the sources themselves scatter by 0.1 to 0.3 eV. The shifts of metal–metal bonds in GaSe and InSe had the right sign and were 33% too small, but are too few for a test. No shift at a vacancy or a hydride was checked.", "series": "XPS shifts: oxygen vacancies in amorphous In–Ga–Zn oxide (In:Ga:Zn = 1:3:6)", "cell": {"name": "cell 8, site 110", "atoms_with_no_defect": "In7 Ga21 Zn42 O84", "side_Å": 12.48, "film's_density_g/cm³": 5.44}, "charge": "0", "metals_about_the_vacant_site_in_the_perfect_film": "GaZn3", "atoms_within_4_Å_of_the_defect_or_described_below,_by_their_numbers_in_this_cell,_xyz_in_Å": "the vacant site: 0.00 0.00 0.00; Zn 64: -0.45 -1.34 -0.07; Ga 27: 0.89 0.54 -1.16; Zn 54: 1.25 -0.11 2.01; Zn 49: -2.50 0.53 0.22; O 80: 0.39 -1.91 1.73; O 104: -2.16 -1.17 1.03; O 73: 0.88 1.77 2.12; O 152: 1.93 2.07 -0.69; O 122: 2.32 -0.58 -1.78; O 143: 2.90 -0.31 1.00; O 118: 0.32 1.18 -2.84; Zn 37: 2.74 -1.81 -0.40; O 130: -0.75 -2.96 -1.30; Ga 8: -0.52 2.82 1.71; O 89: -2.25 2.12 1.44; O 87: -2.62 1.81 -1.32; Zn 28: -1.64 1.06 -2.91; In 6: -1.18 -1.70 3.10; O 145: -0.33 3.75 0.13; O 147: -2.07 -0.79 -3.13; Zn 57: 3.60 1.36 0.08", "about_this_form": ["The film doesn't go back once this defect is undone, so its changes include a lasting rearrangement."], "atoms": [{"line": "O 1s of atom 104", "is": "the most changed O within 4 Å", "neighbours_(and_how_many_O_each_metal_has)": "Zn at 1.92 Å (3 O), Zn at 1.96 Å (4 O), Zn at 2.03 Å (3 O), In at 2.35 Å (5 O)", "from_the_defect_Å": 2.66, "in_the_perfect_film": "Zn at 1.94 Å (4 O), Zn at 1.96 Å (4 O), Zn at 1.97 Å (4 O), In at 2.36 Å (6 O)", "moved_from_there_Å": 0.15, "initial-state_shift_in_r²SCAN_eV": 0.05, "of_which_the_change_from_the_perfect_film_eV": 0.34, "shift_with_the_hole_eV": {"r²SCAN": -0.22, "LAK": -0.23, "HSE06": -0.25}}, {"line": "Ga 2p of atom 27", "is": "a metal with a share of the trapped electrons", "neighbours": "O at 1.88, 1.91 and 1.92 Å; nearest metal Zn at 2.56 Å", "from_the_defect_Å": 1.56, "in_the_perfect_film": "O at 1.83, 1.84, 1.86 and 1.86 Å; nearest metal Zn at 3.02 Å", "moved_from_there_Å": 0.29, "s_electrons_gained_in_r²SCAN": 0.09, "initial-state_shift_in_r²SCAN_eV": -0.23, "of_which_the_change_from_the_perfect_film_eV": -0.11, "shift_with_the_hole_eV": {"r²SCAN": -0.75, "LAK": -0.78, "HSE06": -0.83}}, {"line": "Zn 2p of atom 64", "is": "a metal with a share of the trapped electrons", "neighbours": "O at 2.03, 2.06 and 2.07 Å; nearest metal Ga at 2.56 Å", "from_the_defect_Å": 1.42, "in_the_perfect_film": "O at 1.94, 1.97, 2.00 and 2.03 Å; nearest metal Zn at 2.86 Å", "moved_from_there_Å": 0.69, "s_electrons_gained_in_r²SCAN": 0.06, "initial-state_shift_in_r²SCAN_eV": 0.61, "of_which_the_change_from_the_perfect_film_eV": 0.55, "shift_with_the_hole_eV": {"r²SCAN": 0.01, "LAK": 0.01, "HSE06": -0.01}}], "other_atoms_within_4_Å": {"columns": "the atom (and its neighbours), its distance from the defect in Å, its initial-state shift in r²SCAN, and the change in that from the perfect film, in eV", "rows": ["Zn 54 (4 O) 2.37 -0.55 -0.09", "Zn 49 (3 O, was 4 O) 2.57 0.73 0.48", "O 80 (InZn3) 2.61 -0.07 0.26", "O 73 (GaZn2) 2.90 -0.52 -0.26", "O 152 (Ga2Zn) 2.92 -0.35 -0.22", "O 122 (GaZn2) 2.98 -0.16 -0.31", "O 143 (GaZn3) 3.09 -0.18 -0.17", "O 118 (GaZn3) 3.09 -0.26 -0.33", "Zn 37 (4 O) 3.31 0.23 -0.13", "O 130 (InGaZn2) 3.32 0.43 -0.14", "Ga 8 (4 O) 3.34 -0.27 -0.31", "O 89 (Ga2Zn) 3.41 0.18 -0.13", "O 87 (Zn4) 3.44 0.02 -0.10", "Zn 28 (4 O) 3.50 -0.28 -0.10", "In 6 (5 O, was 6 O) 3.73 0.15 0.58", "O 145 (Ga2Zn) 3.77 -0.04 -0.26", "O 147 (InGaZn) 3.84 -0.28 -0.02", "Zn 57 (4 O, was 5 O) 3.85 -0.15 0.01"]}, "initial-state_shifts_in_r²SCAN_of_the_cell's_83_O": {"mean_change_from_the_perfect_film_of_the_12_within_4_Å_eV": -0.11, "greatest_eV": {"here": 1.11, "at_the_same_sites_in_the_perfect_film": 1.15}, "number_over_+0.8_eV": {"here": 1, "at_the_same_sites_in_the_perfect_film": 1}}, "mean_seconds_for_one_hole_on_16_vCPUs,_with_the_last_two_starting_from_r²SCAN's_orbitals": {"the start in PBEsol": 205, "r²SCAN": 284, "LAK": 368, "HSE06": 2061}, "run_times": ["r²SCAN ground state, with core levels and field gradients, in VASP, 2 runs (153 to 154 atoms): 391 to 494 s each on 16 vCPUs (AMD EPYC, Intel Xeon).", "single points with a core hole in r²SCAN, then LAK, then HSE06, in VASP, 3 runs (153 atoms): 2,340 to 3,430 s each on 16 vCPUs (AMD EPYC, Intel Xeon).", "LAK ground state, with core levels and field gradients, in VASP (153 atoms): 735 s on 16 vCPUs (AMD EPYC).", "HSE06 ground state, with core levels and field gradients, in VASP (153 atoms): 3,271 s on 16 vCPUs (Intel Xeon)."]}